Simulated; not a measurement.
{"material": "Ta on ZnTe(110)", "family": "semiconductors under one contact", "design": {"semiconductor": "ZnTe", "face": "(110)", "contact": "Ta"}, "name": "Ta on ZnTe(110)", "semiconductor": "ZnTe", "semiconductor_face": "(110)", "contact": "Ta", "contact_structure": "bcc", "contact_space_group": "Im-3m", "spin": "none, so any magnetic order is left out", "terminating_element": null, "segregated_element": null, "method": "Periodic cells of alternating semiconductor and contact, each with two interfaces and its own orientation of the contact, which takes the strain. The learned potential PET-MAD chose each cell's endings and arrangement. Our DFT code then relaxed all but the semiconductor's middle in r²SCAN (PAW, 480 eV). A barrier joins r²SCAN's Fermi level to the bulk's HSE06 band edges through the electrostatic potential in that middle, with spin–orbit coupling in the valence edge. It and the interface energy are means of the cell's two interfaces. The interface energy is against the bulk semiconductor and the strained contact, whose strain energy is the learned potential's, at the chemical potentials given, which are in the middle of any range that is left free, and against the pure element for any added atoms. That with no reservoir has each cell at the potentials that favour it least, of those that the two crystals allow. A relaxation has settled once its forces are under 0.12 eV/Å and the next step promises under 0.03 eV, or once they are under 0.35 eV/Å and two steps have gained under 0.03 eV.", "check_against_measurements": {"summary": "The calculated electron barriers were compared with 84 published values, for cleanly laid metals and a few silicides on 16 semiconductors, and their difference between two semiconductors under one contact was 0.42 eV off (root mean square), or 0.38 eV without two partly finished cases. Diamond, SiC, GaN and ZnO were then set aside, as their barriers had been 0.6 to 1.2 eV off in separate checks of changing the contact, and on the other eleven it was 0.30 eV off, against 0.58 eV for predicting none, with barriers that were 0.16 eV too low on average, and nearly 0.4 eV on ZnS, ZnTe and CdTe. The difference between two contacts on one III–V crystal was worse than predicting none, and so was that between two nitrides or other such compounds on Si or Ge. On Ge, counting a later comparison, six of the seven contacts that were calculated under 0.35 eV measure 0.49 to 0.60. The ordered alloys, InAs, GaSb, AlSb, AlP, BP, BAs, BeTe, CdSe, the polar faces of CdS, compound contacts on any of these but Si and Ge, hole barriers, interface energies and the effect of changing the face are unchecked.", "properties": {"electron barrier": {"bar": "missed, with an error in a change of 0.42 eV, against a bar of 0.40 and 1.50 for predicting no change, once two partly finished cases are counted", "least_change_taken_as_resolved": "0.45 eV"}}, "failed": {"a barrier's change between two contacts on one III–V crystal": "an error in a change of 0.22 eV, against a bar of 0.40 and 0.17 for predicting no change", "a barrier's change between two nitrides or other such compounds on Si or Ge": "an error in a change of 0.36 eV, against a bar of 0.40 and 0.26 for predicting no change"}}, "notes": ["every interface is clean and at 0 K; the search lets the outer 3 to 4 Å of each crystal mix, which for a reactive metal can take up most or all of the contact, as that may be only 11 Å thick", "the search is short and can miss the lowest arrangement, and the barriers have no image lowering or band bending", "the k-mesh is shifted to leave out the zone's centre, so states at a band's very edge aren't sampled; a negative barrier means that the Fermi level lies in the band, and its size is rough", "VASP supplied the band edges' small steps from the k-mesh to the true extrema, and the spin–orbit shift"], "caution": "Some of these results are doubtful; see the notes after them.", "electron_barrier_eV": 0.99, "hole_barrier_eV": 0.97, "hse06_band_gap_eV": 1.96, "interface_energy_J_per_m2": 0.99, "interface_energy_with_no_reservoir_J_per_m2": 1.2, "values_are": "means over the cells", "cells_without_a_result": 0, "barrier_standard_error_eV": 0.22, "barrier_standard_error_is": "from these cells' scatter", "chemical_potentials_against_the_elements_eV": {"Zn": -0.57, "Te": -0.57, "Ta": 0.0}, "cells": [{"contact_face": "(100)", "contact_strains_percent": [6.8, 0.7], "area_angstrom2": 105.8, "formula": "Ta72Te53Zn49", "electron_barrier_eV": 1.42, "hole_barrier_eV": 0.54, "interface_energy_J_per_m2": 0.89, "rough_electron_barriers_at_the_semiconductors_upper_and_lower_faces_from_the_field_in_its_middle_eV": [1.56, 1.29], "depth_of_the_deepest_atom_whose_bonding_differs_from_the_bulks_angstrom": 4.2, "k_mesh": [4, 4, 1], "largest_force_eV_per_angstrom": 0.085, "relaxation_settled": true, "thickest_mixed_layer_angstrom": 0.0, "contact_atoms": 72, "contact_atoms_over_3.6_angstrom_from_the_semiconductors": 36, "structure_from_the_learned_potential": {"lattice_angstrom": [[8.647, 6.115, 0.0], [-8.647, 6.115, 0.0], [-3.985, -1.907, 40.221]], "species": ["Ta", "Ta", "Ta", "Ta", "Ta", "Ta", "Ta", "Ta", "Ta", "Ta", "Ta", "Ta", "Ta", "Ta", "Ta", "Ta", "Ta", "Ta", "Ta", "Ta", "Ta", "Ta", "Ta", "Ta", "Ta", "Ta", "Ta", "Zn", "Zn", "Zn", "Te", "Zn", "Te", "Te", "Te", "Te", "Te", "Te", "Te", "Zn", "Zn", "Zn", "Te", "Te", "Te", "Zn", "Zn", "Te", "Zn", "Te", "Zn", "Te", "Te", "Te", "Te", "Zn", "Zn", "Zn", "Zn", "Te", "Te", "Te", "Te", "Zn", "Zn", "Zn", "Zn", "Te", "Te", "Te", "Te", "Zn", "Zn", "Zn", "Zn", "Te", "Te", "Te", "Te", "Zn", "Zn", "Zn", "Zn", "Te", "Te", "Te", "Te", "Zn", "Zn", "Zn", "Zn", "Te", "Te", "Te", "Te", "Zn", "Zn", "Zn", "Zn", "Te", "Te", "Zn", "Zn", "Te", "Te", "Zn", "Zn", "Zn", "Zn", "Zn", "Te", "Te", "Te", "Zn", "Te", "Zn", "Te", "Te", "Zn", "Zn", "Te", "Te", "Te", "Te", "Te", "Te", "Zn", "Zn", "Zn", "Ta", "Ta", "Ta", "Ta", "Ta", "Ta", "Ta", "Ta", "Ta", "Ta", "Ta", "Ta", "Ta", "Ta", "Ta", "Ta", "Ta", "Ta", "Ta", "Ta", "Ta", "Ta", "Ta", "Ta", "Ta", "Ta", "Ta", "Ta", "Ta", "Ta", "Ta", "Ta", "Ta", "Ta", "Ta", "Ta", "Ta", "Ta", "Ta", "Ta", "Ta", "Ta", "Ta", "Ta", "Ta"], "cartesian_positions_angstrom": [[-3.97, 8.699, -16.865], [1.785, 4.637, -16.864], [-0.13, 1.913, -16.859], [3.716, 7.367, -16.85], [6.611, 5.315, -16.848], [-5.897, 5.984, -16.866], [-3.01, 3.951, -16.865], [0.836, 9.395, -16.849], [-1.094, 6.67, -16.859], [4.197, 4.982, -15.336], [2.273, 2.261, -15.289], [-1.583, 9.053, -15.282], [1.325, 7.022, -15.277], [6.122, 7.688, -15.266], [-3.505, 6.339, -15.246], [3.243, 9.715, -15.23], [-0.597, 4.277, -15.224], [0.339, 11.782, -15.197], [-5.919, 6.037, -13.868], [-2.982, 3.9, -13.85], [-1.08, 6.7, -13.819], [-0.112, 1.924, -13.8], [0.818, 9.367, -13.775], [1.83, 4.608, -13.776], [-4.031, 8.697, -13.766], [6.584, 5.338, -13.738], [3.768, 7.377, -13.727], [3.194, 9.933, -12.404], [-3.437, 6.133, -12.412], [-0.659, 4.419, -12.388], [4.197, 4.983, -12.372], [0.467, 11.654, -12.285], [1.336, 7.036, -12.246], [-1.657, 8.974, -12.239], [-2.39, 1.701, -12.107], [2.187, 2.097, -12.115], [-4.22, 4.841, -10.112], [0.263, 10.834, -9.718], [-0.006, 4.512, -9.718], [-2.253, 3.206, -9.5], [2.196, 3.12, -9.459], [-1.957, 9.564, -9.374], [4.342, 4.572, -9.302], [2.136, 7.854, -7.705], [-2.106, 7.614, -7.61], [-4.299, 6.1, -7.594], [8.611, 6.131, -7.552], [6.426, 7.637, -7.537], [0.141, 6.215, -7.498], [-6.482, 7.567, -7.499], [4.141, 6.315, -7.344], [-4.324, 4.586, -5.405], [0.0, 10.701, -5.405], [0.0, 4.586, -5.405], [4.324, 4.586, -5.405], [-2.162, 9.172, -5.405], [2.162, 3.057, -5.405], [2.162, 9.172, -5.405], [-2.162, 3.057, -5.405], [-2.162, 7.643, -3.243], [2.162, 1.529, -3.243], [2.162, 7.643, -3.243], [-2.162, 1.529, -3.243], [-8.647, 6.115, -3.243], [4.324, 6.115, -3.243], [-4.324, 6.115, -3.243], [0.0, 6.115, -3.243], [0.0, 10.701, -1.081], [4.324, 4.586, -1.081], [-4.324, 4.586, -1.081], [0.0, 4.586, -1.081], [2.162, 3.057, -1.081], [-2.162, 3.057, -1.081], [-2.162, 9.172, -1.081], [2.162, 9.172, -1.081], [2.162, 1.529, 1.081], [-2.162, 1.529, 1.081], [-2.162, 7.643, 1.081], [2.162, 7.643, 1.081], [4.324, 6.115, 1.081], [0.0, 6.115, 1.081], [-8.647, 6.115, 1.081], [-4.324, 6.115, 1.081], [4.324, 4.586, 3.243], [0.0, 4.586, 3.243], [0.0, 10.701, 3.243], [-4.324, 4.586, 3.243], [-2.162, 3.057, 3.243], [2.162, 9.172, 3.243], [2.162, 3.057, 3.243], [-2.162, 9.172, 3.243], [-2.162, 1.529, 5.405], [2.162, 7.643, 5.405], [2.162, 1.529, 5.405], [-2.162, 7.643, 5.405], [0.0, 6.115, 5.405], [-4.324, 6.115, 5.405], [4.324, 6.115, 5.405], [0.0, 0.0, 5.405], [4.343, 4.526, 7.509], [-0.056, 4.568, 7.515], [2.116, 3.117, 7.518], [-2.198, 3.033, 7.565], [-4.328, 4.602, 7.577], [0.011, 10.697, 7.596], [2.161, 9.14, 7.626], [-2.109, 9.088, 7.649], [4.17, 6.476, 9.18], [-0.071, 6.276, 9.5], [-4.225, 6.291, 9.68], [6.532, 7.48, 9.71], [2.205, 1.66, 9.713], [2.07, 7.71, 9.849], [0.242, 12.039, 9.868], [-2.139, 7.811, 9.919], [-2.416, 3.393, 11.316], [-4.759, 4.448, 11.511], [-0.131, 4.604, 11.633], [0.905, 2.084, 12.017], [1.033, 11.468, 12.14], [-1.192, 10.29, 13.884], [4.532, 6.115, 13.904], [1.634, 8.146, 13.951], [-3.166, 7.308, 13.97], [2.568, 3.338, 14.028], [-2.198, 2.814, 14.064], [-5.152, 4.866, 14.078], [0.799, 0.691, 14.14], [-0.283, 5.418, 14.17], [5.036, 3.717, 15.434], [1.158, 10.54, 15.464], [-0.781, 7.886, 15.46], [6.901, 6.478, 15.474], [4.038, 8.467, 15.494], [2.177, 5.771, 15.488], [0.201, 3.026, 15.569], [-5.522, 7.152, 15.621], [-2.699, 5.093, 15.644], [-0.271, 5.44, 16.949], [-1.224, 10.203, 16.971], [-5.078, 4.735, 16.978], [4.526, 6.121, 16.979], [1.635, 8.165, 16.992], [0.667, 0.695, 16.993], [-3.154, 7.496, 17.037], [2.622, 3.402, 17.049], [-2.206, 2.709, 17.078], [-0.747, 7.827, 18.57], [2.124, 5.783, 18.575], [5.022, 3.747, 18.574], [6.925, 6.45, 18.583], [-5.556, 7.135, 18.616], [-2.671, 5.105, 18.622], [1.167, 10.534, 18.584], [4.034, 8.493, 18.59], [0.208, 3.069, 18.622], [0.685, 0.68, 20.199], [2.619, 3.413, 20.203], [4.528, 6.118, 20.195], [-5.084, 4.758, 20.205], [-3.146, 7.493, 20.207], [-1.233, 10.196, 20.194], [-2.199, 2.72, 20.202], [-0.266, 5.454, 20.195], [1.644, 8.159, 20.191], [1.168, 10.537, 21.758], [-5.551, 7.145, 21.762], [5.015, 3.748, 21.764], [4.048, 8.499, 21.759], [-2.674, 5.11, 21.758], [-0.751, 7.822, 21.763], [6.932, 6.459, 21.75], [0.213, 3.072, 21.761], [2.132, 5.785, 21.752]]}, "structure_relaxed_in_r2scan": {"lattice_angstrom": [[8.647, 6.115, 0.0], [-8.647, 6.115, 0.0], [-3.991, -1.91, 40.237]], "species": ["Ta", "Ta", "Ta", "Ta", "Ta", "Ta", "Ta", "Ta", "Ta", "Ta", "Ta", "Ta", "Ta", "Ta", "Ta", "Ta", "Ta", "Ta", "Ta", "Ta", "Ta", "Ta", "Ta", "Ta", "Ta", "Ta", "Ta", "Zn", "Zn", "Zn", "Te", "Zn", "Te", "Te", "Te", "Te", "Te", "Te", "Te", "Zn", "Zn", "Zn", "Te", "Te", "Te", "Zn", "Zn", "Te", "Zn", "Te", "Zn", "Te", "Te", "Te", "Te", "Zn", "Zn", "Zn", "Zn", "Te", "Te", "Te", "Te", "Zn", "Zn", "Zn", "Zn", "Te", "Te", "Te", "Te", "Zn", "Zn", "Zn", "Zn", "Te", "Te", "Te", "Te", "Zn", "Zn", "Zn", "Zn", "Te", "Te", "Te", "Te", "Zn", "Zn", "Zn", "Zn", "Te", "Te", "Te", "Te", "Zn", "Zn", "Zn", "Zn", "Te", "Te", "Zn", "Zn", "Te", "Te", "Zn", "Zn", "Zn", "Zn", "Zn", "Te", "Te", "Te", "Zn", "Te", "Zn", "Te", "Te", "Zn", "Zn", "Te", "Te", "Te", "Te", "Te", "Te", "Zn", "Zn", "Zn", "Ta", "Ta", "Ta", "Ta", "Ta", "Ta", "Ta", "Ta", "Ta", "Ta", "Ta", "Ta", "Ta", "Ta", "Ta", "Ta", "Ta", "Ta", "Ta", "Ta", "Ta", "Ta", "Ta", "Ta", "Ta", "Ta", "Ta", "Ta", "Ta", "Ta", "Ta", "Ta", "Ta", "Ta", "Ta", "Ta", "Ta", "Ta", "Ta", "Ta", "Ta", "Ta", "Ta", "Ta", "Ta"], "cartesian_positions_angstrom": [[-3.965, 8.7, -16.876], [1.791, 4.641, -16.872], [-0.126, 1.91, -16.842], [3.72, 7.37, -16.852], [6.615, 5.314, -16.847], [-5.896, 5.992, -16.844], [-3.008, 3.946, -16.847], [0.841, 9.387, -16.861], [-1.088, 6.677, -16.874], [4.206, 4.975, -15.323], [2.269, 2.255, -15.298], [-1.599, 9.05, -15.309], [1.348, 7.015, -15.305], [6.14, 7.691, -15.278], [-3.492, 6.324, -15.259], [3.243, 9.723, -15.24], [-0.585, 4.286, -15.252], [0.342, 11.77, -15.217], [-5.915, 6.031, -13.865], [-2.971, 3.911, -13.852], [-1.065, 6.687, -13.861], [-0.101, 1.922, -13.82], [0.796, 9.377, -13.819], [1.823, 4.6, -13.787], [-4.044, 8.677, -13.779], [6.601, 5.315, -13.756], [3.788, 7.373, -13.755], [3.114, 9.875, -12.374], [-3.315, 6.163, -12.36], [-0.683, 4.445, -12.357], [4.202, 4.974, -12.357], [0.476, 11.64, -12.269], [1.37, 7.05, -12.258], [-1.667, 8.957, -12.249], [-2.381, 1.681, -12.135], [2.174, 2.111, -12.115], [-4.259, 4.828, -10.187], [0.236, 10.841, -9.717], [-0.022, 4.538, -9.722], [-2.269, 3.267, -9.453], [2.158, 3.128, -9.442], [-1.969, 9.591, -9.322], [4.321, 4.561, -9.288], [2.13, 7.87, -7.711], [-2.11, 7.608, -7.602], [-4.302, 6.108, -7.595], [8.6, 6.124, -7.56], [6.419, 7.646, -7.538], [0.147, 6.218, -7.492], [-6.49, 7.563, -7.496], [4.131, 6.336, -7.335], [-4.324, 4.586, -5.405], [0.0, 10.701, -5.405], [0.0, 4.586, -5.405], [4.324, 4.586, -5.405], [-2.162, 9.172, -5.405], [2.162, 3.057, -5.405], [2.162, 9.172, -5.405], [-2.162, 3.057, -5.405], [-2.162, 7.643, -3.243], [2.162, 1.529, -3.243], [2.162, 7.643, -3.243], [-2.162, 1.529, -3.243], [-8.647, 6.115, -3.243], [4.324, 6.115, -3.243], [-4.324, 6.115, -3.243], [0.0, 6.115, -3.243], [0.0, 10.701, -1.081], [4.324, 4.586, -1.081], [-4.324, 4.586, -1.081], [0.0, 4.586, -1.081], [2.162, 3.057, -1.081], [-2.162, 3.057, -1.081], [-2.162, 9.172, -1.081], [2.162, 9.172, -1.081], [2.162, 1.529, 1.081], [-2.162, 1.529, 1.081], [-2.162, 7.643, 1.081], [2.162, 7.643, 1.081], [4.324, 6.115, 1.081], [0.0, 6.115, 1.081], [-8.647, 6.115, 1.081], [-4.324, 6.115, 1.081], [4.324, 4.586, 3.243], [0.0, 4.586, 3.243], [0.0, 10.701, 3.243], [-4.324, 4.586, 3.243], [-2.162, 3.057, 3.243], [2.162, 9.172, 3.243], [2.162, 3.057, 3.243], [-2.162, 9.172, 3.243], [-2.162, 1.529, 5.405], [2.162, 7.643, 5.405], [2.162, 1.529, 5.405], [-2.162, 7.643, 5.405], [0.0, 6.115, 5.405], [-4.324, 6.115, 5.405], [4.324, 6.115, 5.405], [0.0, 0.0, 5.405], [4.346, 4.523, 7.506], [-0.064, 4.572, 7.509], [2.108, 3.121, 7.521], [-2.203, 3.03, 7.57], [-4.33, 4.607, 7.576], [0.011, 10.681, 7.578], [2.167, 9.135, 7.624], [-2.107, 9.076, 7.65], [4.176, 6.464, 9.178], [-0.07, 6.289, 9.48], [-4.236, 6.291, 9.685], [6.527, 7.48, 9.717], [2.204, 1.673, 9.712], [2.078, 7.707, 9.842], [0.253, 12.033, 9.83], [-2.146, 7.812, 9.922], [-2.424, 3.439, 11.252], [-4.776, 4.461, 11.529], [-0.126, 4.612, 11.628], [0.822, 2.048, 11.991], [1.078, 11.452, 12.089], [-1.166, 10.321, 13.912], [4.546, 6.127, 13.959], [1.636, 8.143, 13.981], [-3.145, 7.312, 13.963], [2.561, 3.361, 14.027], [-2.202, 2.852, 14.062], [-5.155, 4.892, 14.069], [0.792, 0.668, 14.123], [-0.305, 5.414, 14.149], [5.042, 3.713, 15.455], [1.18, 10.549, 15.512], [-0.778, 7.869, 15.496], [6.939, 6.5, 15.497], [4.042, 8.502, 15.537], [2.163, 5.767, 15.514], [0.202, 3.012, 15.587], [-5.531, 7.149, 15.626], [-2.696, 5.095, 15.658], [-0.266, 5.447, 16.984], [-1.225, 10.215, 17.005], [-5.091, 4.76, 17.01], [4.535, 6.117, 17.013], [1.638, 8.162, 17.021], [0.692, 0.674, 17.01], [-3.137, 7.49, 17.045], [2.618, 3.413, 17.043], [-2.199, 2.712, 17.077], [-0.741, 7.835, 18.596], [2.134, 5.785, 18.596], [5.022, 3.748, 18.583], [6.931, 6.456, 18.599], [-5.546, 7.151, 18.603], [-2.665, 5.113, 18.614], [1.163, 10.531, 18.598], [4.03, 8.496, 18.603], [0.212, 3.067, 18.61], [0.678, 0.684, 20.19], [2.623, 3.422, 20.206], [4.535, 6.116, 20.185], [-5.088, 4.76, 20.2], [-3.141, 7.501, 20.208], [-1.236, 10.197, 20.193], [-2.196, 2.717, 20.214], [-0.245, 5.457, 20.182], [1.64, 8.154, 20.212], [1.174, 10.546, 21.788], [-5.559, 7.149, 21.761], [5.005, 3.739, 21.793], [4.058, 8.504, 21.781], [-2.666, 5.105, 21.755], [-0.763, 7.814, 21.793], [6.934, 6.461, 21.771], [0.214, 3.075, 21.773], [2.127, 5.776, 21.78]]}}, {"contact_face": "(211)", "contact_strains_percent": [2.0, -3.1], "area_angstrom2": 105.8, "formula": "Ta81Te51Zn46", "electron_barrier_eV": 0.68, "hole_barrier_eV": 1.28, "interface_energy_J_per_m2": 1.12, "rough_electron_barriers_at_the_semiconductors_upper_and_lower_faces_from_the_field_in_its_middle_eV": [0.61, 0.76], "depth_of_the_deepest_atom_whose_bonding_differs_from_the_bulks_angstrom": 4.9, "k_mesh": [4, 2, 1], "largest_force_eV_per_angstrom": 0.095, "relaxation_settled": true, "thickest_mixed_layer_angstrom": 0.0, "contact_atoms": 81, "contact_atoms_over_3.6_angstrom_from_the_semiconductors": 48, "structure_from_the_learned_potential": {"lattice_angstrom": [[4.324, 6.115, 0.0], [-12.971, 6.115, 0.0], [-4.615, 3.052, 40.821]], "species": ["Ta", "Ta", "Ta", "Ta", "Ta", "Ta", "Ta", "Ta", "Ta", "Ta", "Ta", "Ta", "Ta", "Ta", "Ta", "Ta", "Ta", "Ta", "Ta", "Ta", "Ta", "Ta", "Ta", "Ta", "Zn", "Zn", "Zn", "Te", "Te", "Te", "Te", "Zn", "Zn", "Te", "Te", "Te", "Te", "Te", "Te", "Te", "Zn", "Zn", "Zn", "Zn", "Zn", "Zn", "Te", "Te", "Zn", "Te", "Zn", "Te", "Te", "Te", "Te", "Te", "Zn", "Zn", "Zn", "Zn", "Te", "Te", "Te", "Te", "Zn", "Zn", "Zn", "Zn", "Te", "Te", "Te", "Te", "Zn", "Zn", "Zn", "Zn", "Te", "Te", "Te", "Te", "Zn", "Zn", "Zn", "Zn", "Te", "Te", "Te", "Te", "Zn", "Zn", "Zn", "Zn", "Te", "Te", "Te", "Te", "Zn", "Zn", "Zn", "Zn", "Zn", "Zn", "Zn", "Zn", "Te", "Te", "Te", "Te", "Zn", "Te", "Te", "Te", "Te", "Te", "Te", "Te", "Te", "Zn", "Ta", "Zn", "Zn", "Zn", "Ta", "Ta", "Ta", "Ta", "Ta", "Ta", "Ta", "Ta", "Ta", "Ta", "Ta", "Ta", "Ta", "Ta", "Ta", "Ta", "Ta", "Ta", "Ta", "Ta", "Ta", "Ta", "Ta", "Ta", "Ta", "Ta", "Ta", "Ta", "Ta", "Ta", "Ta", "Ta", "Ta", "Ta", "Ta", "Ta", "Ta", "Ta", "Ta", "Ta", "Ta", "Ta", "Ta", "Ta", "Ta", "Ta", "Ta", "Ta", "Ta", "Ta", "Ta", "Ta", "Ta", "Ta", "Ta", "Ta"], "cartesian_positions_angstrom": [[-7.018, 6.316, -17.728], [-3.277, 2.481, -17.692], [-8.109, 10.888, -17.717], [-9.726, 5.565, -17.717], [-0.576, 3.271, -17.695], [-1.64, 7.829, -17.671], [-4.316, 7.088, -17.67], [2.138, 4.008, -17.686], [-0.89, 0.706, -16.533], [-8.44, 8.368, -16.517], [-5.774, 9.173, -16.45], [-11.156, 7.577, -16.459], [-7.39, 3.836, -16.416], [-4.691, 4.529, -16.37], [0.737, 6.019, -16.357], [-1.955, 5.316, -16.276], [-0.695, 8.045, -15.08], [-6.056, 6.682, -15.077], [-2.373, 2.684, -15.003], [0.257, 3.271, -15.006], [-7.259, 11.19, -14.998], [3.039, 4.227, -14.98], [-8.768, 5.968, -14.982], [-3.38, 7.534, -14.945], [-6.451, 4.166, -13.958], [-7.823, 8.667, -13.978], [-0.554, 0.638, -13.925], [-3.564, 5.036, -13.817], [-5.097, 9.603, -13.741], [-10.704, 7.683, -13.636], [0.932, 5.511, -13.548], [-3.726, 1.973, -12.663], [-8.555, 10.779, -12.548], [-7.207, 6.583, -12.494], [-1.992, 8.208, -12.276], [-1.201, 2.496, -12.249], [-4.313, 4.764, -9.911], [-8.722, 4.592, -9.86], [-8.634, 10.666, -9.85], [0.043, 4.92, -9.781], [-6.454, 3.319, -9.53], [-2.109, 3.497, -9.418], [2.04, 3.456, -9.217], [-6.447, 9.369, -9.208], [-8.662, 5.984, -7.636], [-4.271, 6.046, -7.612], [-2.142, 1.589, -7.61], [-2.172, 7.673, -7.583], [-0.024, 0.042, -7.559], [-10.794, 7.598, -7.57], [0.003, 6.186, -7.503], [-6.505, 7.505, -7.486], [-8.647, 4.586, -5.405], [-4.324, 4.586, -5.405], [-8.647, 10.701, -5.405], [0.0, 4.586, -5.405], [-6.486, 9.172, -5.405], [-6.486, 3.057, -5.405], [2.162, 3.057, -5.405], [-2.162, 3.057, -5.405], [-6.486, 7.643, -3.243], [-2.162, 7.643, -3.243], [-10.809, 7.643, -3.243], [-2.162, 1.529, -3.243], [-8.647, 6.115, -3.243], [-4.324, 6.115, -3.243], [-12.971, 6.115, -3.243], [0.0, 6.115, -3.243], [-8.647, 4.586, -1.081], [-4.324, 4.586, -1.081], [-8.647, 10.701, -1.081], [0.0, 4.586, -1.081], [-6.486, 9.172, -1.081], [-6.486, 3.057, -1.081], [-10.809, 9.172, -1.081], [-2.162, 3.057, -1.081], [-6.486, 7.643, 1.081], [-2.162, 7.643, 1.081], [-10.809, 7.643, 1.081], [-2.162, 1.529, 1.081], [-8.647, 6.115, 1.081], [-4.324, 6.115, 1.081], [-12.971, 6.115, 1.081], [0.0, 6.115, 1.081], [-8.647, 4.586, 3.243], [-4.324, 4.586, 3.243], [-8.647, 10.701, 3.243], [0.0, 4.586, 3.243], [-6.486, 9.172, 3.243], [-6.486, 3.057, 3.243], [-10.809, 9.172, 3.243], [-2.162, 3.057, 3.243], [-6.486, 7.643, 5.405], [-2.162, 7.643, 5.405], [-10.809, 7.643, 5.405], [-2.162, 1.529, 5.405], [-8.647, 6.115, 5.405], [-4.324, 6.115, 5.405], [-12.971, 6.115, 5.405], [0.0, 6.115, 5.405], [-6.526, 3.538, 7.03], [-6.448, 9.61, 7.046], [-2.212, 3.492, 7.104], [2.248, 3.463, 7.107], [-8.664, 4.801, 7.672], [-4.361, 4.769, 7.674], [-8.593, 10.865, 7.682], [0.024, 4.662, 7.83], [0.152, 5.102, 10.781], [2.743, 5.966, 10.802], [-9.224, 7.752, 10.872], [-5.599, 7.593, 10.866], [-2.633, 4.483, 10.942], [-7.322, 3.75, 10.983], [-6.91, 10.705, 12.123], [0.521, 2.713, 12.24], [-0.605, 7.558, 12.317], [-8.624, 5.442, 12.401], [-2.202, 2.092, 12.421], [-9.652, 9.849, 12.424], [-6.066, 5.669, 12.475], [-3.638, 6.564, 12.487], [-7.534, 8.005, 13.316], [-4.831, 8.832, 13.399], [-1.146, 4.87, 13.479], [1.555, 5.659, 13.516], [-0.074, 0.211, 13.506], [-10.296, 7.261, 13.538], [-3.783, 4.084, 13.635], [-6.512, 3.386, 13.664], [-2.48, 6.967, 14.904], [-6.228, 10.821, 14.898], [-5.165, 6.235, 14.92], [1.326, 3.176, 14.95], [-7.866, 5.527, 14.93], [-1.394, 2.354, 14.947], [-8.961, 9.99, 14.95], [0.262, 7.712, 15.031], [-6.604, 8.298, 16.146], [-3.91, 9.035, 16.196], [-12.006, 6.703, 16.207], [-9.303, 7.503, 16.211], [-0.127, 5.184, 16.235], [2.578, 5.927, 16.245], [-2.833, 4.461, 16.246], [-5.531, 3.696, 16.29], [-0.465, 2.654, 17.61], [-3.173, 1.904, 17.673], [2.241, 3.426, 17.645], [-6.959, 5.773, 17.621], [-1.562, 7.259, 17.634], [-9.65, 4.982, 17.619], [-4.27, 6.521, 17.617], [-8.017, 10.312, 17.635], [3.49, 6.245, 18.987], [0.781, 5.478, 18.988], [-11.104, 7.012, 18.999], [-3.014, 9.325, 18.975], [-1.926, 4.722, 18.979], [-5.71, 8.56, 18.978], [-4.636, 3.979, 18.995], [-8.404, 7.788, 18.993], [-9.833, 9.832, 20.363], [0.431, 2.956, 20.345], [-7.139, 10.6, 20.378], [-3.374, 6.792, 20.347], [-2.275, 2.195, 20.339], [-6.081, 6.04, 20.362], [-0.666, 7.548, 20.34], [-8.773, 5.259, 20.362], [-10.212, 7.302, 21.73], [0.049, 0.431, 21.702], [-7.517, 8.078, 21.762], [-3.763, 4.241, 21.687], [1.668, 5.779, 21.683], [-6.473, 3.473, 21.683], [-1.05, 5.013, 21.672], [-4.833, 8.83, 21.739]]}, "structure_relaxed_in_r2scan": {"lattice_angstrom": [[4.324, 6.115, 0.0], [-12.971, 6.115, 0.0], [-4.641, 3.026, 40.819]], "species": ["Ta", "Ta", "Ta", "Ta", "Ta", "Ta", "Ta", "Ta", "Ta", "Ta", "Ta", "Ta", "Ta", "Ta", "Ta", "Ta", "Ta", "Ta", "Ta", "Ta", "Ta", "Ta", "Ta", "Ta", "Zn", "Zn", "Zn", "Te", "Te", "Te", "Te", "Zn", "Zn", "Te", "Te", "Te", "Te", "Te", "Te", "Te", "Zn", "Zn", "Zn", "Zn", "Zn", "Zn", "Te", "Te", "Zn", "Te", "Zn", "Te", "Te", "Te", "Te", "Te", "Zn", "Zn", "Zn", "Zn", "Te", "Te", "Te", "Te", "Zn", "Zn", "Zn", "Zn", "Te", "Te", "Te", "Te", "Zn", "Zn", "Zn", "Zn", "Te", "Te", "Te", "Te", "Zn", "Zn", "Zn", "Zn", "Te", "Te", "Te", "Te", "Zn", "Zn", "Zn", "Zn", "Te", "Te", "Te", "Te", "Zn", "Zn", "Zn", "Zn", "Zn", "Zn", "Zn", "Zn", "Te", "Te", "Te", "Te", "Zn", "Te", "Te", "Te", "Te", "Te", "Te", "Te", "Te", "Zn", "Ta", "Zn", "Zn", "Zn", "Ta", "Ta", "Ta", "Ta", "Ta", "Ta", "Ta", "Ta", "Ta", "Ta", "Ta", "Ta", "Ta", "Ta", "Ta", "Ta", "Ta", "Ta", "Ta", "Ta", "Ta", "Ta", "Ta", "Ta", "Ta", "Ta", "Ta", "Ta", "Ta", "Ta", "Ta", "Ta", "Ta", "Ta", "Ta", "Ta", "Ta", "Ta", "Ta", "Ta", "Ta", "Ta", "Ta", "Ta", "Ta", "Ta", "Ta", "Ta", "Ta", "Ta", "Ta", "Ta", "Ta", "Ta", "Ta", "Ta"], "cartesian_positions_angstrom": [[-7.03, 6.321, -17.717], [-3.297, 2.488, -17.726], [-8.124, 10.876, -17.735], [-9.742, 5.566, -17.731], [-0.611, 3.258, -17.737], [-1.647, 7.852, -17.669], [-4.331, 7.092, -17.688], [2.121, 4.008, -17.736], [-0.915, 0.682, -16.521], [-8.492, 8.341, -16.452], [-5.798, 9.147, -16.429], [-11.205, 7.564, -16.467], [-7.404, 3.82, -16.358], [-4.695, 4.51, -16.385], [0.721, 6.033, -16.402], [-1.952, 5.299, -16.298], [-0.714, 8.031, -15.06], [-6.042, 6.641, -15.064], [-2.385, 2.646, -14.991], [0.224, 3.309, -15.07], [-7.209, 11.177, -15.004], [3.056, 4.282, -15.042], [-8.735, 5.956, -14.96], [-3.38, 7.491, -14.969], [-6.411, 4.157, -13.906], [-7.725, 8.708, -13.946], [-0.461, 0.641, -13.93], [-3.549, 4.992, -13.812], [-4.989, 9.581, -13.75], [-10.618, 7.758, -13.695], [0.93, 5.492, -13.546], [-3.734, 1.935, -12.625], [-8.505, 10.796, -12.556], [-7.21, 6.571, -12.481], [-1.972, 8.151, -12.23], [-1.207, 2.46, -12.255], [-4.32, 4.789, -9.889], [-8.736, 4.598, -9.846], [-8.647, 10.664, -9.862], [0.033, 4.893, -9.772], [-6.46, 3.314, -9.58], [-2.13, 3.471, -9.466], [2.044, 3.451, -9.203], [-6.468, 9.376, -9.197], [-8.665, 5.982, -7.65], [-4.26, 6.054, -7.621], [-2.147, 1.592, -7.603], [-2.164, 7.686, -7.581], [-0.037, 0.031, -7.597], [-10.803, 7.594, -7.551], [0.002, 6.179, -7.523], [-6.506, 7.509, -7.471], [-8.647, 4.586, -5.405], [-4.324, 4.586, -5.405], [-8.647, 10.701, -5.405], [0.0, 4.586, -5.405], [-6.486, 9.172, -5.405], [-6.486, 3.057, -5.405], [2.162, 3.057, -5.405], [-2.162, 3.057, -5.405], [-6.486, 7.643, -3.243], [-2.162, 7.643, -3.243], [-10.809, 7.643, -3.243], [-2.162, 1.529, -3.243], [-8.647, 6.115, -3.243], [-4.324, 6.115, -3.243], [-12.971, 6.115, -3.243], [0.0, 6.115, -3.243], [-8.647, 4.586, -1.081], [-4.324, 4.586, -1.081], [-8.647, 10.701, -1.081], [0.0, 4.586, -1.081], [-6.486, 9.172, -1.081], [-6.486, 3.057, -1.081], [-10.809, 9.172, -1.081], [-2.162, 3.057, -1.081], [-6.486, 7.643, 1.081], [-2.162, 7.643, 1.081], [-10.809, 7.643, 1.081], [-2.162, 1.529, 1.081], [-8.647, 6.115, 1.081], [-4.324, 6.115, 1.081], [-12.971, 6.115, 1.081], [0.0, 6.115, 1.081], [-8.647, 4.586, 3.243], [-4.324, 4.586, 3.243], [-8.647, 10.701, 3.243], [0.0, 4.586, 3.243], [-6.486, 9.172, 3.243], [-6.486, 3.057, 3.243], [-10.809, 9.172, 3.243], [-2.162, 3.057, 3.243], [-6.486, 7.643, 5.405], [-2.162, 7.643, 5.405], [-10.809, 7.643, 5.405], [-2.162, 1.529, 5.405], [-8.647, 6.115, 5.405], [-4.324, 6.115, 5.405], [-12.971, 6.115, 5.405], [0.0, 6.115, 5.405], [-6.525, 3.54, 7.031], [-6.458, 9.625, 7.038], [-2.209, 3.513, 7.072], [2.207, 3.499, 7.076], [-8.665, 4.806, 7.667], [-4.363, 4.778, 7.675], [-8.608, 10.87, 7.668], [0.002, 4.716, 7.724], [0.118, 5.188, 10.919], [2.632, 6.026, 10.778], [-9.215, 7.734, 10.922], [-5.617, 7.632, 10.928], [-2.528, 4.445, 10.948], [-7.35, 3.721, 11.021], [-6.972, 10.72, 12.2], [0.537, 2.75, 12.317], [-0.62, 7.556, 12.364], [-8.632, 5.433, 12.433], [-2.208, 2.1, 12.486], [-9.675, 9.882, 12.42], [-6.022, 5.658, 12.439], [-3.596, 6.582, 12.48], [-7.5, 7.985, 13.376], [-4.792, 8.839, 13.475], [-1.114, 4.889, 13.571], [1.59, 5.674, 13.566], [-0.068, 0.266, 13.58], [-10.243, 7.297, 13.595], [-3.767, 4.13, 13.637], [-6.486, 3.427, 13.678], [-2.474, 6.992, 14.919], [-6.211, 10.837, 14.94], [-5.144, 6.237, 14.937], [1.369, 3.222, 15.018], [-7.847, 5.516, 14.96], [-1.365, 2.383, 15.01], [-8.908, 10.03, 14.943], [0.25, 7.733, 15.068], [-6.578, 8.288, 16.202], [-3.903, 9.029, 16.252], [-11.974, 6.719, 16.27], [-9.289, 7.519, 16.246], [-0.127, 5.192, 16.319], [2.593, 5.952, 16.286], [-2.828, 4.444, 16.289], [-5.53, 3.682, 16.33], [-0.461, 2.645, 17.654], [-3.178, 1.89, 17.696], [2.259, 3.424, 17.67], [-6.963, 5.741, 17.661], [-1.563, 7.249, 17.664], [-9.656, 4.968, 17.639], [-4.271, 6.5, 17.636], [-8.013, 10.304, 17.648], [3.5, 6.244, 18.998], [0.777, 5.472, 19.029], [-11.106, 7.012, 19.028], [-3.036, 9.295, 18.99], [-1.941, 4.707, 19.0], [-5.732, 8.544, 19.006], [-4.655, 3.951, 19.013], [-8.411, 7.786, 18.987], [-9.839, 9.833, 20.368], [0.425, 2.947, 20.393], [-7.163, 10.604, 20.393], [-3.406, 6.778, 20.345], [-2.289, 2.185, 20.352], [-6.112, 6.021, 20.375], [-0.688, 7.517, 20.365], [-8.806, 5.261, 20.353], [-10.24, 7.299, 21.742], [0.029, 0.423, 21.723], [-7.548, 8.069, 21.753], [-3.782, 4.234, 21.672], [1.647, 5.776, 21.692], [-6.501, 3.45, 21.676], [-1.062, 4.998, 21.682], [-4.865, 8.827, 21.727]]}}, {"contact_face": "(110)", "contact_strains_percent": [3.7, -5.7], "area_angstrom2": 105.8, "formula": "Ta84Te55Zn52", "electron_barrier_eV": 0.55, "hole_barrier_eV": 1.41, "interface_energy_J_per_m2": 1.13, "k_mesh": [4, 4, 1], "largest_force_eV_per_angstrom": 0.081, "relaxation_settled": true, "thickest_mixed_layer_angstrom": 0.0, "contact_atoms": 84, "contact_atoms_over_3.6_angstrom_from_the_semiconductors": 56, "structure_from_the_learned_potential": {"lattice_angstrom": [[8.647, 6.115, 0.0], [-8.647, 6.115, 0.0], [4.072, 3.203, 43.041]], "species": ["Ta", "Ta", "Ta", "Ta", "Ta", "Ta", "Ta", "Ta", "Ta", "Ta", "Ta", "Ta", "Ta", "Ta", "Ta", "Ta", "Ta", "Ta", "Ta", "Ta", "Ta", "Ta", "Ta", "Ta", "Ta", "Ta", "Ta", "Ta", "Te", "Te", "Zn", "Te", "Zn", "Zn", "Zn", "Te", "Te", "Zn", "Te", "Te", "Te", "Te", "Zn", "Zn", "Zn", "Te", "Te", "Zn", "Zn", "Te", "Te", "Zn", "Zn", "Te", "Te", "Te", "Te", "Zn", "Zn", "Zn", "Zn", "Te", "Te", "Te", "Te", "Zn", "Zn", "Zn", "Zn", "Te", "Te", "Te", "Te", "Zn", "Zn", "Zn", "Zn", "Te", "Te", "Te", "Te", "Zn", "Zn", "Zn", "Zn", "Te", "Te", "Te", "Te", "Zn", "Zn", "Zn", "Zn", "Te", "Te", "Te", "Te", "Zn", "Zn", "Zn", "Zn", "Zn", "Zn", "Zn", "Te", "Te", "Te", "Te", "Zn", "Zn", "Zn", "Te", "Te", "Zn", "Zn", "Te", "Te", "Zn", "Zn", "Te", "Zn", "Te", "Te", "Te", "Zn", "Te", "Te", "Zn", "Te", "Te", "Zn", "Zn", "Te", "Zn", "Te", "Ta", "Ta", "Ta", "Ta", "Ta", "Ta", "Ta", "Ta", "Ta", "Ta", "Ta", "Ta", "Ta", "Ta", "Ta", "Ta", "Ta", "Ta", "Ta", "Ta", "Ta", "Ta", "Ta", "Ta", "Ta", "Ta", "Ta", "Ta", "Ta", "Ta", "Ta", "Ta", "Ta", "Ta", "Ta", "Ta", "Ta", "Ta", "Ta", "Ta", "Ta", "Ta", "Ta", "Ta", "Ta", "Ta", "Ta", "Ta", "Ta", "Ta", "Ta", "Ta", "Ta", "Ta", "Ta", "Ta"], "cartesian_positions_angstrom": [[0.813, 8.014, -16.9], [2.013, 5.386, -16.884], [5.175, 4.941, -16.87], [3.895, 7.557, -16.862], [-1.113, 5.846, -16.876], [-2.916, 3.625, -16.82], [3.246, 2.77, -16.822], [-0.449, 10.639, -16.804], [2.672, 10.205, -16.787], [0.174, 3.219, -16.794], [-4.14, 6.269, -16.793], [-2.303, 8.452, -16.786], [-7.246, 6.713, -16.737], [7.002, 7.158, -16.746], [3.63, 5.138, -14.646], [0.382, 5.613, -14.614], [-0.64, 8.236, -14.585], [2.333, 7.712, -14.533], [1.084, 10.438, -14.509], [5.386, 7.308, -14.507], [-5.621, 6.492, -14.45], [-1.427, 3.433, -14.46], [-3.898, 8.688, -14.48], [-4.42, 3.85, -14.453], [-1.95, 10.798, -14.422], [1.712, 3.074, -14.424], [-2.589, 6.086, -14.359], [-0.105, 0.852, -14.252], [2.045, 5.621, -12.458], [2.43, 9.367, -12.309], [4.988, 5.283, -12.298], [-2.194, 8.286, -12.279], [-1.102, 5.104, -12.232], [-4.064, 5.472, -12.176], [-0.213, 11.321, -12.167], [-1.942, 1.846, -12.114], [1.897, 1.437, -12.082], [2.104, 3.062, -9.85], [4.356, 4.538, -9.768], [-0.083, 4.596, -9.751], [-4.213, 4.72, -9.619], [-0.055, 10.711, -9.611], [-2.166, 3.052, -9.608], [-2.164, 9.154, -9.611], [2.226, 9.411, -9.542], [2.176, 7.629, -7.624], [2.15, 1.581, -7.63], [4.31, 6.069, -7.571], [0.014, 6.098, -7.554], [6.446, 7.6, -7.551], [-2.129, 7.618, -7.54], [0.001, 0.068, -7.48], [-4.328, 6.207, -7.451], [-4.324, 4.586, -5.405], [0.0, 10.701, -5.405], [0.0, 4.586, -5.405], [4.324, 4.586, -5.405], [-2.162, 9.172, -5.405], [2.162, 3.057, -5.405], [2.162, 9.172, -5.405], [-2.162, 3.057, -5.405], [-2.162, 7.643, -3.243], [2.162, 1.529, -3.243], [2.162, 7.643, -3.243], [-2.162, 1.529, -3.243], [-8.647, 6.115, -3.243], [4.324, 6.115, -3.243], [-4.324, 6.115, -3.243], [0.0, 6.115, -3.243], [0.0, 10.701, -1.081], [4.324, 4.586, -1.081], [-4.324, 4.586, -1.081], [0.0, 4.586, -1.081], [2.162, 3.057, -1.081], [-2.162, 3.057, -1.081], [-2.162, 9.172, -1.081], [2.162, 9.172, -1.081], [2.162, 1.529, 1.081], [-2.162, 1.529, 1.081], [-2.162, 7.643, 1.081], [2.162, 7.643, 1.081], [4.324, 6.115, 1.081], [0.0, 6.115, 1.081], [-8.647, 6.115, 1.081], [-4.324, 6.115, 1.081], [4.324, 4.586, 3.243], [0.0, 4.586, 3.243], [0.0, 10.701, 3.243], [-4.324, 4.586, 3.243], [-2.162, 3.057, 3.243], [2.162, 9.172, 3.243], [2.162, 3.057, 3.243], [-2.162, 9.172, 3.243], [-2.162, 1.529, 5.405], [2.162, 7.643, 5.405], [2.162, 1.529, 5.405], [-2.162, 7.643, 5.405], [0.0, 6.115, 5.405], [-4.324, 6.115, 5.405], [4.324, 6.115, 5.405], [0.0, 0.0, 5.405], [2.187, 3.078, 7.531], [2.158, 9.186, 7.533], [-2.169, 3.055, 7.548], [-0.018, 10.686, 7.556], [-0.002, 4.562, 7.564], [-4.322, 4.579, 7.57], [4.352, 4.586, 7.582], [-2.161, 9.126, 7.581], [-0.012, 0.1, 9.587], [4.333, 6.161, 9.685], [-6.452, 7.611, 9.672], [2.142, 7.602, 9.674], [0.021, 6.076, 9.698], [-4.331, 6.071, 9.729], [-2.174, 1.581, 9.775], [-2.152, 7.579, 9.783], [-2.121, 9.344, 11.712], [2.044, 9.177, 11.715], [0.03, 10.832, 11.748], [2.236, 2.999, 11.772], [4.303, 4.598, 11.844], [-4.42, 4.504, 11.879], [0.163, 4.576, 11.899], [-2.069, 3.128, 11.928], [1.211, 8.206, 14.271], [-1.059, 1.617, 14.266], [0.283, 11.317, 14.368], [4.408, 7.887, 14.406], [2.417, 2.008, 14.431], [-5.321, 4.915, 14.421], [0.977, 5.158, 14.443], [-2.123, 8.949, 14.455], [4.071, 4.964, 14.483], [-2.199, 5.24, 14.638], [-0.092, 9.498, 16.49], [2.948, 9.054, 16.53], [-2.549, 2.548, 16.554], [0.545, 2.054, 16.567], [2.438, 4.189, 16.591], [-6.835, 5.611, 16.598], [7.294, 6.012, 16.59], [-1.921, 7.257, 16.704], [1.193, 6.809, 16.702], [-3.215, 9.975, 16.75], [-4.877, 7.72, 16.789], [4.23, 6.43, 16.767], [-0.584, 4.648, 16.772], [-3.843, 5.12, 16.817], [1.445, 9.26, 18.955], [0.228, 11.894, 18.94], [4.541, 8.826, 18.968], [-1.001, 2.272, 18.97], [-1.579, 9.701, 18.987], [2.092, 1.83, 18.993], [-0.37, 7.063, 19.034], [5.82, 6.206, 19.023], [0.906, 4.44, 19.049], [3.935, 4.028, 19.071], [-2.214, 4.876, 19.04], [-5.374, 5.343, 19.047], [2.694, 6.663, 19.058], [-3.432, 7.508, 19.1], [-1.91, 7.286, 21.45], [-3.781, 5.107, 21.42], [3.004, 9.05, 21.391], [1.163, 6.854, 21.43], [-5.018, 7.728, 21.44], [-6.888, 5.549, 21.398], [-0.074, 9.476, 21.403], [2.414, 4.236, 21.45], [0.548, 2.054, 21.401], [7.351, 5.986, 21.396], [-3.141, 9.911, 21.447], [-0.68, 4.66, 21.426], [-2.543, 2.486, 21.386], [4.259, 6.425, 21.421], [-3.465, 7.506, 23.835], [-5.341, 5.322, 23.796], [1.453, 9.253, 23.803], [-0.382, 7.066, 23.835], [2.103, 1.829, 23.814], [0.234, 11.877, 23.813], [-1.621, 9.695, 23.843], [0.877, 4.443, 23.825], [-0.993, 2.259, 23.783], [5.796, 6.196, 23.817], [3.956, 4.015, 23.867], [-2.228, 4.88, 23.79], [4.554, 8.823, 23.777], [2.712, 6.639, 23.829]]}, "structure_relaxed_in_r2scan": {"lattice_angstrom": [[8.647, 6.115, 0.0], [-8.647, 6.115, 0.0], [4.077, 3.234, 43.034]], "species": ["Ta", "Ta", "Ta", "Ta", "Ta", "Ta", "Ta", "Ta", "Ta", "Ta", "Ta", "Ta", "Ta", "Ta", "Ta", "Ta", "Ta", "Ta", "Ta", "Ta", "Ta", "Ta", "Ta", "Ta", "Ta", "Ta", "Ta", "Ta", "Te", "Te", "Zn", "Te", "Zn", "Zn", "Zn", "Te", "Te", "Zn", "Te", "Te", "Te", "Te", "Zn", "Zn", "Zn", "Te", "Te", "Zn", "Zn", "Te", "Te", "Zn", "Zn", "Te", "Te", "Te", "Te", "Zn", "Zn", "Zn", "Zn", "Te", "Te", "Te", "Te", "Zn", "Zn", "Zn", "Zn", "Te", "Te", "Te", "Te", "Zn", "Zn", "Zn", "Zn", "Te", "Te", "Te", "Te", "Zn", "Zn", "Zn", "Zn", "Te", "Te", "Te", "Te", "Zn", "Zn", "Zn", "Zn", "Te", "Te", "Te", "Te", "Zn", "Zn", "Zn", "Zn", "Zn", "Zn", "Zn", "Te", "Te", "Te", "Te", "Zn", "Zn", "Zn", "Te", "Te", "Zn", "Zn", "Te", "Te", "Zn", "Zn", "Te", "Zn", "Te", "Te", "Te", "Zn", "Te", "Te", "Zn", "Te", "Te", "Zn", "Zn", "Te", "Zn", "Te", "Ta", "Ta", "Ta", "Ta", "Ta", "Ta", "Ta", "Ta", "Ta", "Ta", "Ta", "Ta", "Ta", "Ta", "Ta", "Ta", "Ta", "Ta", "Ta", "Ta", "Ta", "Ta", "Ta", "Ta", "Ta", "Ta", "Ta", "Ta", "Ta", "Ta", "Ta", "Ta", "Ta", "Ta", "Ta", "Ta", "Ta", "Ta", "Ta", "Ta", "Ta", "Ta", "Ta", "Ta", "Ta", "Ta", "Ta", "Ta", "Ta", "Ta", "Ta", "Ta", "Ta", "Ta", "Ta", "Ta"], "cartesian_positions_angstrom": [[0.823, 7.988, -16.9], [2.021, 5.362, -16.932], [5.195, 4.906, -16.884], [3.909, 7.522, -16.877], [-1.133, 5.85, -16.896], [-2.906, 3.601, -16.829], [3.239, 2.764, -16.845], [-0.414, 10.617, -16.812], [2.675, 10.187, -16.816], [0.167, 3.208, -16.816], [-4.153, 6.255, -16.815], [-2.289, 8.439, -16.806], [-7.235, 6.688, -16.787], [7.015, 7.132, -16.788], [3.669, 5.113, -14.663], [0.37, 5.587, -14.661], [-0.622, 8.217, -14.54], [2.368, 7.689, -14.518], [1.098, 10.399, -14.467], [5.421, 7.267, -14.491], [-5.624, 6.49, -14.451], [-1.464, 3.438, -14.41], [-3.91, 8.672, -14.446], [-4.415, 3.83, -14.434], [-1.92, 10.76, -14.399], [1.71, 3.069, -14.394], [-2.61, 6.072, -14.364], [-0.087, 0.85, -14.295], [2.029, 5.554, -12.483], [2.457, 9.292, -12.28], [4.976, 5.346, -12.311], [-2.202, 8.222, -12.237], [-1.071, 5.154, -12.255], [-4.111, 5.493, -12.19], [-0.158, 11.413, -12.159], [-1.93, 1.769, -12.058], [1.901, 1.393, -12.05], [2.101, 3.108, -9.905], [4.358, 4.57, -9.785], [-0.103, 4.61, -9.749], [-4.228, 4.733, -9.619], [-0.06, 10.718, -9.624], [-2.185, 3.066, -9.614], [-2.177, 9.186, -9.596], [2.217, 9.433, -9.542], [2.173, 7.638, -7.613], [2.148, 1.606, -7.633], [4.306, 6.07, -7.597], [0.013, 6.098, -7.579], [6.447, 7.606, -7.536], [-2.136, 7.622, -7.522], [0.009, 0.069, -7.515], [-4.343, 6.214, -7.472], [-4.324, 4.586, -5.405], [0.0, 10.701, -5.405], [0.0, 4.586, -5.405], [4.324, 4.586, -5.405], [-2.162, 9.172, -5.405], [2.162, 3.057, -5.405], [2.162, 9.172, -5.405], [-2.162, 3.057, -5.405], [-2.162, 7.643, -3.243], [2.162, 1.529, -3.243], [2.162, 7.643, -3.243], [-2.162, 1.529, -3.243], [-8.647, 6.115, -3.243], [4.324, 6.115, -3.243], [-4.324, 6.115, -3.243], [0.0, 6.115, -3.243], [0.0, 10.701, -1.081], [4.324, 4.586, -1.081], [-4.324, 4.586, -1.081], [0.0, 4.586, -1.081], [2.162, 3.057, -1.081], [-2.162, 3.057, -1.081], [-2.162, 9.172, -1.081], [2.162, 9.172, -1.081], [2.162, 1.529, 1.081], [-2.162, 1.529, 1.081], [-2.162, 7.643, 1.081], [2.162, 7.643, 1.081], [4.324, 6.115, 1.081], [0.0, 6.115, 1.081], [-8.647, 6.115, 1.081], [-4.324, 6.115, 1.081], [4.324, 4.586, 3.243], [0.0, 4.586, 3.243], [0.0, 10.701, 3.243], [-4.324, 4.586, 3.243], [-2.162, 3.057, 3.243], [2.162, 9.172, 3.243], [2.162, 3.057, 3.243], [-2.162, 9.172, 3.243], [-2.162, 1.529, 5.405], [2.162, 7.643, 5.405], [2.162, 1.529, 5.405], [-2.162, 7.643, 5.405], [0.0, 6.115, 5.405], [-4.324, 6.115, 5.405], [4.324, 6.115, 5.405], [0.0, 0.0, 5.405], [2.185, 3.086, 7.548], [2.154, 9.195, 7.554], [-2.171, 3.055, 7.57], [-0.024, 10.696, 7.554], [-0.003, 4.572, 7.557], [-4.322, 4.586, 7.56], [4.353, 4.596, 7.575], [-2.165, 9.125, 7.607], [-0.032, 0.096, 9.628], [4.335, 6.178, 9.702], [-6.46, 7.607, 9.661], [2.141, 7.62, 9.68], [0.022, 6.082, 9.721], [-4.333, 6.064, 9.755], [-2.174, 1.607, 9.788], [-2.157, 7.589, 9.794], [-2.135, 9.337, 11.77], [2.026, 9.183, 11.76], [0.006, 10.825, 11.772], [2.228, 3.054, 11.732], [4.314, 4.625, 11.827], [-4.446, 4.531, 11.9], [0.152, 4.611, 11.913], [-2.087, 3.192, 11.962], [1.116, 8.161, 14.242], [-1.076, 1.577, 14.254], [0.211, 11.268, 14.392], [4.356, 7.925, 14.417], [2.396, 1.965, 14.326], [-5.232, 5.11, 14.476], [1.05, 5.128, 14.444], [-2.313, 8.721, 14.45], [4.029, 5.01, 14.449], [-2.22, 5.117, 14.696], [-0.136, 9.49, 16.499], [2.888, 9.068, 16.513], [-2.578, 2.518, 16.559], [0.56, 2.05, 16.512], [2.469, 4.146, 16.583], [-6.852, 5.62, 16.61], [7.305, 6.015, 16.577], [-1.835, 7.185, 16.719], [1.184, 6.772, 16.659], [-3.163, 9.985, 16.713], [-4.828, 7.722, 16.644], [4.219, 6.41, 16.719], [-0.543, 4.589, 16.79], [-3.876, 5.098, 16.877], [1.446, 9.27, 18.963], [0.204, 11.91, 18.964], [4.525, 8.851, 18.964], [-1.01, 2.272, 18.974], [-1.574, 9.709, 19.018], [2.11, 1.83, 18.996], [-0.335, 7.045, 19.064], [5.802, 6.212, 19.027], [0.936, 4.411, 19.062], [3.965, 4.003, 19.052], [-2.201, 4.879, 19.105], [-5.386, 5.375, 19.07], [2.713, 6.651, 19.055], [-3.419, 7.504, 19.069], [-1.907, 7.277, 21.439], [-3.786, 5.119, 21.424], [3.013, 9.052, 21.374], [1.177, 6.862, 21.422], [-5.0, 7.735, 21.418], [-6.882, 5.563, 21.393], [-0.062, 9.48, 21.395], [2.424, 4.225, 21.436], [0.557, 2.06, 21.385], [7.356, 6.0, 21.391], [-3.124, 9.917, 21.432], [-0.666, 4.653, 21.428], [-2.552, 2.496, 21.377], [4.264, 6.435, 21.414], [-3.454, 7.51, 23.832], [-5.326, 5.338, 23.805], [1.46, 9.268, 23.793], [-0.377, 7.072, 23.837], [2.12, 1.832, 23.802], [0.248, 11.889, 23.815], [-1.617, 9.714, 23.835], [0.882, 4.449, 23.828], [-0.983, 2.263, 23.774], [5.801, 6.211, 23.793], [3.964, 4.019, 23.842], [-2.222, 4.887, 23.782], [4.552, 8.835, 23.766], [2.718, 6.641, 23.82]]}}, {"contact_face": "(100)", "contact_strains_percent": [6.8, 0.7], "area_angstrom2": 105.8, "formula": "Ta72Te56Zn49", "electron_barrier_eV": 1.31, "hole_barrier_eV": 0.65, "interface_energy_J_per_m2": 0.83, "rough_electron_barriers_at_the_semiconductors_upper_and_lower_faces_from_the_field_in_its_middle_eV": [1.53, 1.09], "k_mesh": [4, 2, 1], "largest_force_eV_per_angstrom": 0.05, "relaxation_settled": true, "thickest_mixed_layer_angstrom": 0.0, "contact_atoms": 72, "contact_atoms_over_3.6_angstrom_from_the_semiconductors": 37, "structure_from_the_learned_potential": {"lattice_angstrom": [[4.324, 6.115, 0.0], [-12.971, 6.115, 0.0], [-5.019, -0.075, 41.677]], "species": ["Ta", "Ta", "Ta", "Ta", "Ta", "Ta", "Ta", "Ta", "Ta", "Ta", "Ta", "Ta", "Ta", "Ta", "Ta", "Ta", "Ta", "Ta", "Ta", "Ta", "Ta", "Ta", "Ta", "Ta", "Ta", "Ta", "Ta", "Zn", "Zn", "Zn", "Te", "Te", "Te", "Te", "Te", "Te", "Te", "Te", "Zn", "Zn", "Te", "Te", "Zn", "Te", "Te", "Zn", "Zn", "Zn", "Zn", "Zn", "Te", "Zn", "Te", "Te", "Zn", "Te", "Te", "Te", "Te", "Te", "Zn", "Zn", "Zn", "Zn", "Te", "Te", "Te", "Te", "Zn", "Zn", "Zn", "Zn", "Te", "Te", "Te", "Te", "Zn", "Zn", "Zn", "Zn", "Te", "Te", "Te", "Te", "Zn", "Zn", "Zn", "Zn", "Te", "Te", "Te", "Te", "Zn", "Zn", "Zn", "Zn", "Te", "Te", "Te", "Te", "Zn", "Zn", "Zn", "Zn", "Te", "Te", "Zn", "Te", "Zn", "Zn", "Zn", "Te", "Zn", "Zn", "Zn", "Zn", "Te", "Te", "Te", "Te", "Zn", "Te", "Zn", "Te", "Te", "Te", "Te", "Te", "Te", "Te", "Zn", "Zn", "Ta", "Ta", "Ta", "Ta", "Ta", "Ta", "Ta", "Ta", "Ta", "Ta", "Ta", "Ta", "Ta", "Ta", "Ta", "Ta", "Ta", "Ta", "Ta", "Ta", "Ta", "Ta", "Ta", "Ta", "Ta", "Ta", "Ta", "Ta", "Ta", "Ta", "Ta", "Ta", "Ta", "Ta", "Ta", "Ta", "Ta", "Ta", "Ta", "Ta", "Ta", "Ta", "Ta", "Ta", "Ta"], "cartesian_positions_angstrom": [[0.657, 7.02, -18.845], [-2.726, 7.688, -18.819], [0.175, 3.599, -18.841], [-0.316, 0.199, -18.816], [-9.454, 9.024, -18.806], [-3.194, 4.305, -18.835], [-6.591, 4.961, -18.804], [-9.945, 5.642, -18.791], [-6.106, 8.363, -18.792], [2.093, 4.956, -17.261], [-1.236, 5.7, -17.25], [-5.124, 2.947, -17.258], [-11.369, 7.661, -17.232], [-4.653, 6.343, -17.215], [-8.038, 6.994, -17.215], [-4.175, 9.706, -17.219], [-7.555, 10.402, -17.211], [-1.763, 2.255, -17.208], [0.235, 3.596, -15.826], [-3.196, 4.319, -15.828], [0.67, 7.049, -15.789], [-6.157, 8.418, -15.733], [3.993, 6.288, -15.742], [-6.636, 4.909, -15.722], [-9.484, 9.027, -15.676], [-9.941, 5.627, -15.658], [-2.664, 7.693, -15.637], [-4.72, 6.314, -14.536], [-1.169, 5.427, -14.484], [-1.69, 2.47, -14.335], [-4.994, 2.968, -14.228], [-7.94, 6.951, -14.148], [-11.511, 7.736, -14.16], [-4.194, 9.611, -14.15], [-7.59, 10.413, -14.142], [1.956, 5.092, -14.126], [-2.861, 6.38, -12.771], [-2.43, 1.898, -11.863], [2.438, 5.611, -11.287], [-5.111, 6.914, -11.123], [-8.628, 4.797, -9.979], [-8.616, 10.58, -9.904], [-5.935, 8.844, -9.925], [0.125, 4.723, -9.844], [-4.337, 4.672, -9.673], [-2.071, 3.224, -9.674], [-6.578, 3.493, -9.2], [2.167, 3.331, -9.098], [-8.709, 12.122, -7.658], [-8.607, 6.029, -7.639], [-2.12, 1.572, -7.599], [0.058, 6.134, -7.582], [-6.531, 7.696, -7.574], [-2.17, 7.615, -7.561], [-4.396, 6.158, -7.503], [-10.832, 7.492, -7.484], [-8.647, 4.586, -5.405], [-4.324, 4.586, -5.405], [-8.647, 10.701, -5.405], [0.0, 4.586, -5.405], [-6.486, 9.172, -5.405], [-6.486, 3.057, -5.405], [2.162, 3.057, -5.405], [-2.162, 3.057, -5.405], [-6.486, 7.643, -3.243], [-2.162, 7.643, -3.243], [-10.809, 7.643, -3.243], [-2.162, 1.529, -3.243], [-8.647, 6.115, -3.243], [-4.324, 6.115, -3.243], [-12.971, 6.115, -3.243], [0.0, 6.115, -3.243], [-8.647, 4.586, -1.081], [-4.324, 4.586, -1.081], [-8.647, 10.701, -1.081], [0.0, 4.586, -1.081], [-6.486, 9.172, -1.081], [-6.486, 3.057, -1.081], [-10.809, 9.172, -1.081], [-2.162, 3.057, -1.081], [-6.486, 7.643, 1.081], [-2.162, 7.643, 1.081], [-10.809, 7.643, 1.081], [-2.162, 1.529, 1.081], [-8.647, 6.115, 1.081], [-4.324, 6.115, 1.081], [-12.971, 6.115, 1.081], [0.0, 6.115, 1.081], [-8.647, 4.586, 3.243], [-4.324, 4.586, 3.243], [-8.647, 10.701, 3.243], [0.0, 4.586, 3.243], [-6.486, 9.172, 3.243], [-6.486, 3.057, 3.243], [-10.809, 9.172, 3.243], [-2.162, 3.057, 3.243], [-6.486, 7.643, 5.405], [-2.162, 7.643, 5.405], [-10.809, 7.643, 5.405], [-2.162, 1.529, 5.405], [-8.647, 6.115, 5.405], [-4.324, 6.115, 5.405], [-12.971, 6.115, 5.405], [0.0, 6.115, 5.405], [-8.626, 10.596, 7.482], [-0.042, 4.568, 7.533], [2.114, 3.029, 7.596], [-4.326, 4.609, 7.581], [-2.164, 9.213, 7.562], [-6.399, 9.141, 7.6], [-2.206, 2.989, 7.603], [-8.625, 4.654, 7.624], [0.059, 0.32, 9.136], [-8.586, 6.461, 9.575], [-0.245, 5.872, 9.915], [-4.474, 6.258, 9.688], [-10.84, 7.759, 9.847], [-2.254, 7.733, 9.788], [-2.197, 1.374, 9.775], [-6.469, 7.912, 9.908], [-1.326, 3.845, 10.81], [-3.981, 4.328, 11.482], [-2.397, 8.994, 12.13], [-8.108, 5.486, 12.471], [2.382, 5.543, 13.431], [-1.007, 6.378, 13.411], [-7.187, 10.766, 13.445], [-10.975, 8.207, 13.484], [-1.476, 2.835, 13.501], [-4.608, 7.145, 13.503], [-7.719, 7.737, 13.753], [-4.954, 3.489, 13.726], [-2.977, 4.937, 14.8], [-6.456, 5.522, 14.942], [-9.626, 6.146, 14.946], [0.466, 4.193, 14.981], [-0.017, 0.786, 14.968], [-2.53, 8.28, 14.997], [0.947, 7.55, 15.006], [-9.217, 9.688, 15.061], [-5.778, 9.027, 15.172], [-1.059, 6.226, 16.451], [-7.732, 7.579, 16.494], [-4.859, 3.537, 16.439], [-4.408, 6.881, 16.512], [2.344, 5.576, 16.512], [-1.497, 2.862, 16.509], [-7.26, 11.024, 16.54], [-11.103, 8.265, 16.528], [-8.214, 4.195, 16.566], [0.896, 7.604, 18.056], [-2.438, 8.256, 18.085], [-2.951, 4.885, 18.048], [0.406, 4.207, 18.066], [-0.054, 0.809, 18.08], [-9.202, 9.641, 18.106], [-5.826, 8.945, 18.135], [-6.292, 5.552, 18.088], [-9.676, 6.25, 18.117], [-1.502, 2.847, 19.67], [2.333, 5.567, 19.695], [-11.123, 8.286, 19.705], [-4.845, 3.519, 19.679], [-1.016, 6.235, 19.677], [-8.214, 4.208, 19.708], [-4.362, 6.911, 19.693], [-7.279, 11.007, 19.719], [-7.76, 7.598, 19.702], [-2.924, 4.878, 21.243], [0.91, 7.598, 21.24], [0.414, 4.205, 21.252], [-6.29, 5.572, 21.25], [-2.437, 8.282, 21.238], [-9.675, 6.254, 21.276], [-5.826, 8.967, 21.242], [-0.074, 0.811, 21.266], [-9.204, 9.645, 21.263]]}, "structure_relaxed_in_r2scan": {"lattice_angstrom": [[4.324, 6.115, 0.0], [-12.971, 6.115, 0.0], [-5.017, -0.109, 41.652]], "species": ["Ta", "Ta", "Ta", "Ta", "Ta", "Ta", "Ta", "Ta", "Ta", "Ta", "Ta", "Ta", "Ta", "Ta", "Ta", "Ta", "Ta", "Ta", "Ta", "Ta", "Ta", "Ta", "Ta", "Ta", "Ta", "Ta", "Ta", "Zn", "Zn", "Zn", "Te", "Te", "Te", "Te", "Te", "Te", "Te", "Te", "Zn", "Zn", "Te", "Te", "Zn", "Te", "Te", "Zn", "Zn", "Zn", "Zn", "Zn", "Te", "Zn", "Te", "Te", "Zn", "Te", "Te", "Te", "Te", "Te", "Zn", "Zn", "Zn", "Zn", "Te", "Te", "Te", "Te", "Zn", "Zn", "Zn", "Zn", "Te", "Te", "Te", "Te", "Zn", "Zn", "Zn", "Zn", "Te", "Te", "Te", "Te", "Zn", "Zn", "Zn", "Zn", "Te", "Te", "Te", "Te", "Zn", "Zn", "Zn", "Zn", "Te", "Te", "Te", "Te", "Zn", "Zn", "Zn", "Zn", "Te", "Te", "Zn", "Te", "Zn", "Zn", "Zn", "Te", "Zn", "Zn", "Zn", "Zn", "Te", "Te", "Te", "Te", "Zn", "Te", "Zn", "Te", "Te", "Te", "Te", "Te", "Te", "Te", "Zn", "Zn", "Ta", "Ta", "Ta", "Ta", "Ta", "Ta", "Ta", "Ta", "Ta", "Ta", "Ta", "Ta", "Ta", "Ta", "Ta", "Ta", "Ta", "Ta", "Ta", "Ta", "Ta", "Ta", "Ta", "Ta", "Ta", "Ta", "Ta", "Ta", "Ta", "Ta", "Ta", "Ta", "Ta", "Ta", "Ta", "Ta", "Ta", "Ta", "Ta", "Ta", "Ta", "Ta", "Ta", "Ta", "Ta"], "cartesian_positions_angstrom": [[0.637, 7.038, -18.845], [-2.731, 7.698, -18.804], [0.174, 3.608, -18.858], [-0.316, 0.215, -18.838], [-9.461, 9.022, -18.823], [-3.204, 4.319, -18.839], [-6.602, 4.966, -18.803], [-9.946, 5.642, -18.809], [-6.115, 8.366, -18.809], [2.089, 4.976, -17.286], [-1.254, 5.692, -17.255], [-5.128, 2.945, -17.259], [-11.376, 7.662, -17.249], [-4.655, 6.336, -17.214], [-8.035, 6.986, -17.215], [-4.189, 9.699, -17.216], [-7.554, 10.399, -17.22], [-1.759, 2.273, -17.245], [0.24, 3.596, -15.862], [-3.185, 4.336, -15.832], [0.677, 7.041, -15.834], [-6.152, 8.381, -15.74], [3.982, 6.313, -15.772], [-6.629, 4.891, -15.72], [-9.502, 9.022, -15.698], [-9.956, 5.637, -15.666], [-2.683, 7.647, -15.657], [-4.777, 6.295, -14.47], [-1.11, 5.373, -14.447], [-1.679, 2.5, -14.315], [-4.974, 2.95, -14.231], [-7.935, 6.925, -14.131], [-11.532, 7.744, -14.132], [-4.213, 9.576, -14.153], [-7.604, 10.41, -14.157], [1.949, 5.141, -14.131], [-2.822, 6.41, -12.82], [-2.395, 1.919, -11.846], [2.481, 5.657, -11.254], [-5.088, 6.866, -11.223], [-8.632, 4.761, -9.979], [-8.63, 10.56, -9.891], [-5.866, 8.753, -9.954], [0.125, 4.725, -9.829], [-4.33, 4.69, -9.684], [-2.059, 3.22, -9.658], [-6.556, 3.486, -9.204], [2.151, 3.316, -9.1], [-8.717, 12.115, -7.673], [-8.608, 6.01, -7.656], [-2.119, 1.576, -7.586], [0.064, 6.132, -7.587], [-6.541, 7.697, -7.576], [-2.17, 7.613, -7.553], [-4.411, 6.156, -7.509], [-10.831, 7.482, -7.48], [-8.647, 4.586, -5.405], [-4.324, 4.586, -5.405], [-8.647, 10.701, -5.405], [0.0, 4.586, -5.405], [-6.486, 9.172, -5.405], [-6.486, 3.057, -5.405], [2.162, 3.057, -5.405], [-2.162, 3.057, -5.405], [-6.486, 7.643, -3.243], [-2.162, 7.643, -3.243], [-10.809, 7.643, -3.243], [-2.162, 1.529, -3.243], [-8.647, 6.115, -3.243], [-4.324, 6.115, -3.243], [-12.971, 6.115, -3.243], [0.0, 6.115, -3.243], [-8.647, 4.586, -1.081], [-4.324, 4.586, -1.081], [-8.647, 10.701, -1.081], [0.0, 4.586, -1.081], [-6.486, 9.172, -1.081], [-6.486, 3.057, -1.081], [-10.809, 9.172, -1.081], [-2.162, 3.057, -1.081], [-6.486, 7.643, 1.081], [-2.162, 7.643, 1.081], [-10.809, 7.643, 1.081], [-2.162, 1.529, 1.081], [-8.647, 6.115, 1.081], [-4.324, 6.115, 1.081], [-12.971, 6.115, 1.081], [0.0, 6.115, 1.081], [-8.647, 4.586, 3.243], [-4.324, 4.586, 3.243], [-8.647, 10.701, 3.243], [0.0, 4.586, 3.243], [-6.486, 9.172, 3.243], [-6.486, 3.057, 3.243], [-10.809, 9.172, 3.243], [-2.162, 3.057, 3.243], [-6.486, 7.643, 5.405], [-2.162, 7.643, 5.405], [-10.809, 7.643, 5.405], [-2.162, 1.529, 5.405], [-8.647, 6.115, 5.405], [-4.324, 6.115, 5.405], [-12.971, 6.115, 5.405], [0.0, 6.115, 5.405], [-8.623, 10.605, 7.479], [-0.041, 4.588, 7.52], [2.102, 3.049, 7.585], [-4.308, 4.621, 7.593], [-2.143, 9.199, 7.607], [-6.386, 9.149, 7.587], [-2.189, 3.0, 7.602], [-8.61, 4.652, 7.606], [0.073, 0.324, 9.138], [-8.593, 6.505, 9.499], [-0.24, 5.852, 9.947], [-4.449, 6.302, 9.69], [-10.837, 7.791, 9.833], [-2.239, 7.79, 9.879], [-2.182, 1.387, 9.779], [-6.466, 7.929, 9.874], [-1.346, 3.834, 10.802], [-3.964, 4.354, 11.501], [-2.503, 9.202, 12.186], [-8.149, 5.545, 12.392], [2.369, 5.531, 13.46], [-1.022, 6.401, 13.435], [-7.194, 10.722, 13.436], [-10.974, 8.177, 13.501], [-1.484, 2.83, 13.521], [-4.619, 7.135, 13.507], [-7.696, 7.756, 13.725], [-4.945, 3.432, 13.709], [-2.998, 4.923, 14.809], [-6.477, 5.481, 14.942], [-9.611, 6.114, 14.98], [0.44, 4.184, 15.005], [-0.01, 0.759, 15.003], [-2.528, 8.282, 15.037], [0.95, 7.553, 15.034], [-9.223, 9.648, 15.089], [-5.777, 9.011, 15.179], [-1.041, 6.217, 16.478], [-7.752, 7.544, 16.51], [-4.869, 3.523, 16.463], [-4.42, 6.855, 16.516], [2.344, 5.55, 16.538], [-1.5, 2.845, 16.529], [-7.268, 10.984, 16.56], [-11.101, 8.236, 16.548], [-8.214, 4.18, 16.575], [0.906, 7.582, 18.103], [-2.445, 8.229, 18.09], [-2.956, 4.865, 18.05], [0.403, 4.186, 18.108], [-0.053, 0.789, 18.122], [-9.212, 9.617, 18.135], [-5.834, 8.924, 18.147], [-6.298, 5.532, 18.078], [-9.687, 6.221, 18.119], [-1.505, 2.826, 19.681], [2.33, 5.542, 19.696], [-11.126, 8.269, 19.721], [-4.853, 3.5, 19.649], [-1.024, 6.205, 19.676], [-8.222, 4.194, 19.716], [-4.375, 6.886, 19.68], [-7.282, 10.987, 19.719], [-7.781, 7.572, 19.69], [-2.929, 4.862, 21.221], [0.91, 7.572, 21.212], [0.41, 4.18, 21.252], [-6.307, 5.551, 21.235], [-2.447, 8.259, 21.217], [-9.683, 6.243, 21.285], [-5.845, 8.943, 21.216], [-0.078, 0.786, 21.266], [-9.211, 9.615, 21.254]]}}], "notes_on_the_results": {"notes": ["in cells 2 and 4 the two interfaces together are rich in the semiconductor's anions, as the search could choose among a face's endings and add atoms; a real contact with fewer to draw on could have another barrier", "the search could add or remove atoms at the chemical potentials given, as if from a reservoir, and the interface energy includes what that gained; had the two crystals been their only source, with pure elements left over, the same cells would give 1.20 J/m², or less if those elements reacted in turn", "the calculated gap is 0.2 to 0.4 eV narrower than the measured one"]}, "run_times": ["structure search with the learned potential PET-MAD, 6 runs (96 to 191 atoms): 495 to 926 s each on 16 vCPUs (AMD EPYC).", "r²SCAN relaxation in our DFT code, 4 runs (174 to 191 atoms): 206 to 472 s each on 60 vCPUs (AMD EPYC).", "r²SCAN single point in our DFT code (174 atoms): 921 s on 60 vCPUs (AMD EPYC).", "r²SCAN single point in our DFT code, 3 runs (177 to 191 atoms): 181 to 383 s each on 60 vCPUs (AMD EPYC)."]}